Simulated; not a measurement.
{"formula": "BeSiAsP", "space_group": "Cc", "property": "surface energy and band edges", "of": {"face": "(0 0 1)", "terminations": ["half a plane of AsP, with BeSi at 1.30 Å beneath it as cut", "half a plane of AsP, with BeSi at 1.30 Å beneath it as cut"]}, "method": {"name": "r²SCAN on a slab, with HSE06 for the band edges that are marked so", "program": "dft", "known_error": "In our tests on ten faces, ionisation energies were on average 0.4 eV off in HSE06 and 0.8 in r²SCAN, and up to 1.1 and 1.7 too low (MgO), and seven faces' affinities 0.3 and 0.4 eV off on average, and up to 0.9 and 1.2; the surface energy is untested."}, "notes": ["The band edges are the crystal's own, and leave out the face's states in the gap, which either side may hold.", "The cut leaves half of one plane on each side, and a face that ends in a whole plane can have very different values.", "The cut breaks 3.7 Be–As (2.25 to 2.26 Å), 3.7 Be–P (2.18 Å), 3.7 Si–As (2.35 Å) and 3.7 Si–P (2.26 Å) bonds per nm², for the two new faces together.", "The slab's two sides end in the same planes, but their atoms may lie differently, so its energy and stress are their means, and any pair of numbers has one for each.", "The slab is bare and stoichiometric. A learned potential (PET-OMat) chose its cut and starting positions, from which r²SCAN relaxed it, with its middle held. A reconstruction may have been missed.", "The remaining notes are on the crystal's structure and ground state.", "The gap in r²SCAN is typically 20 to 30% too narrow, by our tests."], "caution": "Some of these results are doubtful; see the notes after them.", "values": {"mean_surface_energy_J_per_m2": 1.39, "ionisation_energy_eV": [5.75, 5.74], "electron_affinity_eV": [4.41, 4.4], "ionisation_energy_hse06_eV": [6.02, 6.01], "electron_affinity_hse06_eV": [4.31, 4.3], "filled_surface_states_above_valence_top_eV": 0.18, "empty_surface_states_below_conduction_bottom_eV": 0.68, "mean_tensile_surface_stress_averaged_over_directions_N_per_m": 1.6, "outer_atoms_move_out_from_slab_middle_A": [{"P": -0.02, "As": 0.03}, {"P": -0.02, "As": 0.03}]}, "structure": {"cell": {"a": 7.39, "b": 7.39, "c": 6.372, "beta": 125.22}, "sites": [["Be", "4a", 0, 0.133, 0], ["Si", "4a", 0.0134, 0.3807, 0.4999], ["As", "4a", 0.1241, 0.1164, 0.7501], ["P", "4a", 0.1392, 0.3685, 0.2499]], "relaxed_in": "r²SCAN", "starting_structure": "a calculated one from the Open Quantum Materials Database", "slab": {"atoms": 64, "thickness_A": 20.8, "surface_cell": {"a": 5.23, "b": 10.45, "gamma": 90.0}}}, "ground_state": {"method": "r²SCAN", "program": "dft", "energy_above_hull_meV_per_atom": 4, "magnetic_order": "none"}, "notes_on_the_results": {"notes": ["Relaxing forms new As–P bonds of 2.40 Å.", "It moves Si atoms by up to 1.1 Å, so the values are of a face that has rearranged, and may no longer end as it was cut.", "Another cut of this face gives 1.45 J/m², as the mean of its two sides."]}, "run_times": {"this_property": ["The learned potential PET-OMat, first guess at the structure, which DFT may not use (8 atoms): 8 s on 4 vCPUs (AMD EPYC).", "The learned potential PET-OMat, screening and relaxations of candidate slabs, 3 runs (at most 128 atoms): from 40 s (1 face) to 4.5 min (14 faces) on 16 vCPUs, summing to 6.4 min.", "r²SCAN relaxation in a fixed cell, 16 runs (cell with vacuum): from 13 s (24 atoms, 9 k-points, 6 steps) to 3.6 min (80 atoms, 28 k-points, 5 steps) on 16 vCPUs (AMD EPYC), summing to 15 min.", "r²SCAN single point, 10 runs: from 9 s (8 atoms, 80 k-points) to 35 s (24 atoms, 16 k-points, cell with vacuum) on 4 vCPUs (AMD EPYC), summing to 3.0 min.", "r²SCAN single point, 34 runs: from 10 s (16 atoms, 72 k-points) to 4.5 min (80 atoms, 55 k-points, cell with vacuum) on 16 vCPUs (AMD EPYC), summing to 34 min.", "r²SCAN single point with band energies, 5 runs (cell with vacuum): from 51 s (40 atoms, 16 k-points, bands at 20 k-points) to 3.8 min (80 atoms, 15 k-points, bands at 17 k-points) on 16 vCPUs (AMD EPYC), summing to 8.7 min.", "r²SCAN single point with band energies, 2 runs (8 atoms, bands at 1 k-point): 7 s (60 k-points) and 9 s (5×5×5 k-mesh) on 4 vCPUs (AMD EPYC).", "HSE06 single point with band energies, 2 runs (8 atoms, 5×5×5 k-mesh): 16 s (bands at 2 k-points) and 34 s (bands at 1 k-point) on 16 vCPUs (AMD EPYC).", "HSE06 single point, 7 runs (cell with vacuum): from 72 s (24 atoms, 4 k-points) to 28 min (48 atoms, 8 k-points) on 16 vCPUs (AMD EPYC), summing to 82 min.", "Together these used 39 vCPU-hours.", "These runs were for 8 cuts of its faces together."]}}